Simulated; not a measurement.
{"formula": "Mn3Al5", "space_group": "I4/mmm", "property": "pair of antisites", "of": {"defect": "Al and Mn on each other's sites", "charge": 0}, "method": {"name": "r²SCAN supercell, relaxed in a fixed cell", "program": "dft", "known_error": "It wasn't checked against measurement; in our tests larger cells changed it by up to 0.52 eV, and may change it by more where the two atoms aren't neighbours or leave their sites."}, "notes": ["Two nearby atoms of unlike elements, from among Al and Mn, were exchanged in a ferrimagnetic supercell of 72 atoms that repeats every 11.1 Å, and all atoms were relaxed in the fixed cell.", "An element's sites are numbered in the order in which the structure lists them.", "The remaining notes are on the crystal's structure and ground state.", "A non-collinear magnetic order, of which none was calculated, may be lower.", "r²SCAN can give a metal moments that are too large, or that the real one lacks, and can choose the wrong order.", "r²SCAN's large moments on Mn made several metals' volumes over 5% too large in our tests."], "caution": "The crystal's structure or ground state is in some doubt; see the notes after the results.", "values": {"energy_to_exchange_two_nearby_atoms_eV": 0.2}, "structure": {"cell": {"a": 3.879, "c": 14.979}, "sites": [["Mn", "2a", 0, 0, 0], ["Mn", "4e", 0, 0, 0.2495], ["Al", "2b", 0, 0, 0.5], ["Al", "8g", 0, 0.5, 0.1312]], "relaxed_in": "r²SCAN", "starting_structure": "a calculated one from the Alexandria database"}, "ground_state": {"method": "r²SCAN", "program": "dft", "energy_above_hull_meV_per_atom": 0, "magnetic_order": "ferrimagnetic"}, "notes_on_the_results": {"notes": ["The cheapest pair is Al1–Mn2 (3.75 Å), whose exchange takes 0.20 eV.", "The mean distance to the atoms that were nearest to each site goes from 2.75 to 2.73 Å with Mn on Al1's site (4 Mn and 8 Al) and from 2.67 to 2.69 Å with Al on Mn2's site (4 Mn and 8 Al).", "The exchanged atoms' moments: Mn −3.2 μB, against +3.0 on its own site. Each is counted in a sphere whose size follows the atom's shortest bond, so part of a change can come from that. It changes the crystal's net moment by −5.82 μB.", "A learned potential (PET-OMat) gave DFT its first guesses, and found no other low minimum by pushing the atoms around this pair, leaving aside any in which it goes back. Also relaxed: Al2–Mn2 (2.64 Å), 0.49 eV higher; Al2–Mn2 (2.63 Å), 0.60 eV higher; Al1–Mn1 (2.74 Å), 0.73 eV higher; Al2–Mn1 (2.76 Å), 1.34 eV higher. That comparison is only on the relaxation's coarser k-points.", "The remaining notes are on the crystal's structure and ground state.", "Against the structure on which the magnetic orders were first compared, the lowest one's relaxation strains the crystal by up to 2.1% and shifts atoms by up to 0.06 Å."]}, "run_times": {"this_property": ["The learned potential PET-OMat, relaxations of a supercell with an antisite pair (72 atoms, 5 defect positions): 28 s on 16 vCPUs (AMD EPYC).", "r²SCAN relaxation in a fixed cell, 7 runs (72 atoms, 16 k-points, spin-polarised, 4 steps): 33 to 64 s each on 16 vCPUs (AMD EPYC), summing to 5.6 min.", "r²SCAN single point, 6 runs (72 atoms, spin-polarised): from 28 s (16 k-points) to 1.8 min (144 k-points) on 16 vCPUs (AMD EPYC), summing to 5.6 min.", "r²SCAN single point, 2 runs (8 atoms, spin-polarised): 5 s (144 k-points) and 3.5 min (1,296 k-points) on 4 vCPUs.", "Together these used 3.4 vCPU-hours.", "Its runs, timed or not, include those on the perfect crystal."]}}